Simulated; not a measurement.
{"formula": "VNi6Ir2", "space_group": "C2/m", "property": "Mössbauer parameters", "of": {"nucleus": "193Ir"}, "method": {"name": "r²SCAN", "program": "dft", "known_error": "These runs use the DFT code's usual PAW data, as the ground state did."}, "notes": ["The hyperfine field rests on the calculated magnetic order, leaves out its orbital and dipolar parts, which can be as large, and isn't given as a value. It has hardly been tested at this nucleus, and may be several times off.", "Spin–orbit coupling is left out, which can move the gradients at and beside Ir. In our tests it moved some heavy elements' by next to nothing, and Bi's in Bi₂Se₃ by over half.", "The gradients are those of the magnetic state, whose order, uneven filling of the orbitals or slight distortion can give a site a gradient or an asymmetry that the structure's symmetry forbids.", "The remaining notes are on the crystal's structure and ground state.", "r²SCAN can give a metal moments that are too large, or that the real one lacks, and can choose the wrong order."], "values": {"sites": {"Ir": {"isomer_shift_mm_per_s": 1.13, "quadrupole_splitting_mm_per_s": -1.48, "Vzz_1e21_V_per_m2": -9.4, "asymmetry": 0.33, "Vzz_axis": "at 79° to its shortest bond (to V)", "contact_hyperfine_field_T": null}}}, "structure": {"cell": {"a": 10.9, "b": 3.55, "c": 5.73, "beta": 108.8}, "sites": [["V", "2a", 0, 0, 0], ["Ni", "4i", 0.116, 0, 0.6771], ["Ni", "4i", 0.2246, 0, 0.3335], ["Ni", "4i", 0.3296, 0, 0.9984], ["Ir", "4i", 0.4444, 0, 0.6726]], "relaxed_in": "r²SCAN", "starting_structure": "a calculated one from the Alexandria database"}, "ground_state": {"method": "r²SCAN", "program": "dft", "energy_above_hull_meV_per_atom": 59, "magnetic_order": "ferrimagnetic"}, "notes_on_the_results": {"notes": ["The parameters are for atoms at rest. Velocities are for the γ ray of 73 keV. The splitting has the sign of eQVzz, for the ground level's tabulated quadrupole moment Q of +751 mb (Stone, IAEA, INDC(NDS)-0833, 2021).", "At Ir the calculation gives a contact hyperfine field of −19.7 T, counted as positive along the crystal's net spin moment.", "By Löwdin's projections in the DFT code, Ir's d orbitals hold 8.04 electrons, and dxy + dx²−y² − (dxz + dyz)/2 − dz² is +0.02, with z along the axis of Vzz. These counts move charge from anions to cations, so they compare only between sites with like neighbours, and to about 0.03 electron. A positive imbalance makes Vzz more positive, but uneven p orbitals, which aren't counted, often outweigh it.", "The isomer shift is against Ir metal, from the density at the nucleus by a straight line that is fitted to the measured shifts of 7 sites. So few sites make the known error itself unsure, and five of them are complex ions, which we calculated in salts of our own choice."]}, "run_times": {"this_property": ["r²SCAN single point with electric field gradients (9 atoms, 4,200 k-points, spin-polarised): 6.6 min on 16 vCPUs (Intel Xeon).", "r²SCAN single point with electric field gradients on a coarser k-mesh as a check (9 atoms, 1,760 k-points, spin-polarised): 2.8 min on 16 vCPUs (Intel Xeon).", "r²SCAN single point (9 atoms, 972 k-points, spin-polarised): 62 s on 16 vCPUs (AMD EPYC).", "Together these used 2.8 vCPU-hours."]}}